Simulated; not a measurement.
{"formula": "ScAu2Al", "space_group": "Fm-3m", "property": "optical response and colour of a metal", "method": {"name": "r²SCAN", "program": "dft", "known_error": "In our tests on 21 metals, its reflectance near 633 nm missed the measured one by 4 percentage points in the median, but by 19 to 28 in copper, TiN and AuAl₂, and in an earlier test by 38 in VN."}, "notes": ["The spectrum is that of independent particles, without local fields or spin–orbit coupling. The free electrons' damping isn't calculated, but taken as 0.1 eV. The transitions between bands are smeared by 0.1 eV, and their lifetimes, which would smooth peaks and dips, are left out.", "A reflectance is a flat surface's at normal incidence, and the colour is that of its mirror reflection in daylight. They and ε are means over polarisations. The film is free-standing and has that mean ε, and the sunlight is AM1.5G. The sphere is far smaller than the wavelength, and a value for a range is a mean over photon energy. The dip is the lowest clear local minimum from 390 to 750 nm, and its place is only rough.", "r²SCAN puts the filled d bands of Au too high, so any transitions from them begin too low, in a true metal by some tenths of an eV.", "The lowest plasmon is taken as the first energy at which ε₁ rises through zero with an ε₂ under 2, or under 5 if that zero is sharp. The strongest peak of energy loss can lie far higher. Over 8 eV ε₁ often grazes zero, so the plasmon can be many eV wide, and another zero could have counted. Its energy hasn't been tested against measurement."], "structure": {"cell": {"a": 6.549}, "sites": [["Sc", "4a", 0, 0, 0], ["Au", "8c", 0.25, 0.25, 0.25], ["Al", "4b", 0.5, 0.5, 0.5]], "relaxed_in": "r²SCAN", "starting_structure": "a calculated one from the Materials Project"}, "values": {"unscreened_plasma_energy_of_free_electrons_eV": 6.25, "lowest_plasmon_eV": 12.67, "interband_onset_eV": null, "reflectance_percent": {"450 nm": 40, "550 nm": 56, "633 nm": 66, "650 nm": 68}, "permittivity_at_633_nm": {"ε1": -10, "ε2": 13}, "dip_in_reflectance": {"wavelength_nm": 440, "reflectance_percent": 40}, "interband_ε2": {"0.5 eV": 16, "0.75 eV": 24, "1 eV": 34, "1.25 eV": 28, "1.5 eV": 25, "2 eV": 12, "3 eV": 10, "5 eV": 8.3}, "plasmonic_quality_−ε1/ε2_at_633_nm": 0.79, "colour_CIELAB": {"L*": 80, "a*": 3, "b*": 16, "C*": 16}, "sunlight_absorbed_by_an_opaque_piece_percent": 36, "daylight_through_a_10_nm_film_percent": 37, "absorption_of_a_small_sphere_in_water_um2_per_um3": {"400 to 700 nm": 23, "700 to 1350 nm": 4.5}, "mean_interband_ε2_from_800_to_2500_nm": 26}, "ground_state": {"method": "r²SCAN", "program": "dft", "energy_above_hull_meV_per_atom": 30, "magnetic_order": "none"}, "notes_on_the_results": {"notes": ["The mean ε₁ first rises through zero at 2.76 eV, but with an ε₂ of 8.9 that is too damped to count as a plasmon. The lowest zero that is sharp, or has little loss, is the plasmon at 12.67 eV.", "Up to 8 eV, the mean ε₂ of the transitions between bands has local peaks of 34 at 1.0 eV and 11 at 3.2 eV. It is already over 1 at 0.3 eV, the lowest energy that is looked at, so no onset is given. A clear window, in which it stays under 1 just above the plasmon, is looked for only where the plasmon lies under 5 eV.", "Between 0.5 and 5 eV, a small sphere of it in water absorbs with its most prominent peak at 2.62 eV, where its cross-section for each volume is 30 μm² per μm³ and ε is −1.5 + 8.8i. By 5 eV that cross-section has risen further, to 54. The sphere's plasmon needs ε₁ near −3.5 and a small ε₂."]}, "run_times": {"this_property": ["r²SCAN single point with independent-particle optics (4 atoms, 1,024 k-points, 27 empty bands): 63 s on 4 vCPUs (AMD EPYC)."]}}